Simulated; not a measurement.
{"formula": "TmZn5", "space_group": "P6_3/mmc", "property": "relaxed structure and formation energy", "method": {"name": "r²SCAN", "program": "our DFT code", "known_error": "On compounds of trivalent lanthanides with 4f in the core in our tests, it missed measured volumes by 1.5% and five formation enthalpies by 0.1 eV per atom on average. Its competing phases and elements may have used any of our builds. Put on one zero, their energies agreed within 0.13 meV per atom in nine of ten, but about one magnetic run in fifty ended in another state."}, "notes": ["A learned potential took the relaxation's first steps, and DFT finished it. No distortion of lower symmetry was looked for, except any that an order of spins or orbitals brings, so the crystal may be unstable against one.", "The hull is built from a list of measured and predicted phases of these elements, in the same method. Most of those were relaxed by a learned potential and then loosely by DFT, which in a few left the potential's cell as it was.", "The states at the Fermi level are averaged over about 0.1 eV.", "A label such as Zn1 counts that element's sites, in the structure's order.", "The formation energy is relative to hcp Tm (taken without spin, though weak 5d moments would lower that metal by about 25 meV per atom in r²SCAN with 4f frozen) and hcp Zn.", "A real form can lie above another if it is made at high pressure or temperature. DFT can also misrank two forms, as r²SCAN puts rutile above anatase, and hcp Co above bcc.", "Tm is calculated as trivalent, with its 4f electrons held in the core, so their moment and levels are left out. Its PAW file is pslibrary's, regenerated with an added f projector that was set by agreement with VASP.", "Holding 4f in the core leaves false steps in formation energy from one lanthanide to the next. The energy above the hull mostly cancels these steps. A frozen 4f shell overstates the lanthanides' contraction."], "values": {"formation_energy_eV_per_atom": -0.313, "energy_above_hull_meV_per_atom": 11, "band_gap_eV": 0.0, "states_at_fermi_level_per_eV_per_atom": 0.24, "unenhanced_sommerfeld_coefficient_mJ_per_K2_per_mol_of_atoms": 0.58, "density_g_per_cm3": 8.43, "volume_Å3_per_atom": 16.28, "magnetic_order_without_4f_moments": "none", "dimensions_of_bonding": 3, "is_polar": false, "nearest_neighbours_Å": {"Zn–Zn": 2.44, "Tm–Zn": 3.01}, "neighbours": {"Tm": "14 Zn at 3.01 to 3.24 Å", "Zn1": "6 Zn at 2.57 Å", "Zn2": "9 Zn (3 at 2.53 and 6 at 2.78 Å) and 3 Tm at 3.01 Å [icosahedron]", "Zn3": "8 Zn (2 at 2.44, 2 at 2.53 and 4 at 2.70 Å) and 4 Tm at 3.24 Å [icosahedron]", "Zn4": "10 Zn at 2.44 to 2.78 Å and 2 Tm at 3.10 Å [icosahedron]", "Zn5": "9 Zn at 2.57 to 2.94 Å and 3 Tm (2 at 3.02 and 1 at 3.07 Å)"}, "shortest_distances_of_other_pairs_Å": {"Tm–Tm": 3.75}, "lowest_mixture_of_other_formulas": [{"formula": "Tm3Zn11", "space_group": "Immm", "share_of_atoms": 0.563, "formation_energy_eV_per_atom": -0.371, "structure_is_by_analogy": true}, {"formula": "Tm2Zn17", "space_group": "R-3m", "share_of_atoms": 0.437, "formation_energy_eV_per_atom": -0.264, "structure_is_from": "the Materials Project"}], "energy_above_that_mixture_meV_per_atom": 11}, "structure": {"cell": {"a": 8.739, "c": 8.86}, "sites": [["Tm", "6h", 0.1901, 0.3802, 0.25], ["Zn", "2a", 0, 0, 0], ["Zn", "4f", "1/3", "2/3", 0.0144], ["Zn", "6g", 0.5, 0, 0], ["Zn", "6h", 0.5679, 0.1358, 0.25], ["Zn", "12k", 0.1605, 0.321, 0.5933]], "relaxed_in": "r²SCAN", "before_relaxation": {"source": "a calculated one from the Materials Project", "space_group": "P6_3/mmc", "cell": {"a": 8.737, "c": 8.884}, "sites": [["Tm", "6h", 0.1902, 0.3804, 0.25], ["Zn", "2a", 0, 0, 0], ["Zn", "4f", "1/3", "2/3", 0.0158], ["Zn", "6g", 0.5, 0, 0], ["Zn", "6h", 0.5676, 0.1352, 0.25], ["Zn", "12k", 0.1603, 0.3206, 0.5932]]}}, "notes_on_the_results": {"notes": ["Another structure of this formula, one built by analogy in space group P6/mmm, lies 8 meV per atom below the crystal. That structure has a formation energy of −0.321 eV per atom and 16.2 Å³ per atom, and is listed with 6 atoms in its primitive cell. On its own mesh of k-points, that structure's gap is zero in r²SCAN.", "The relaxed crystal is itself among the listed phases, one from the Materials Project, and the Materials Project or the COD lists a sample in its space group.", "No lower state came from starting with parallel or opposed spins."]}, "run_times": {"relaxation_and_ground_state": ["The learned potential PET-OMat, first guess at the structure, which DFT may not use (36 atoms): 12 s on 4 vCPUs (AMD EPYC).", "Our DFT code, r²SCAN single point, 2 runs (36 atoms): 34 s (4×4×4 k-mesh, light settings) and 80 s (3×3×3 k-mesh, spin-polarised) on 4 vCPUs (Intel Xeon).", "Our DFT code, r²SCAN single point, 9 runs: from 13 s to 72 s (both of those: 36 atoms, 4×4×4 k-mesh, spin-polarised, light settings) on 16 vCPUs, summing to 5.3 min.", "Our DFT code, r²SCAN relaxation (36 atoms, 100 k-points, 5 steps): 27 s on 16 vCPUs (Intel Xeon).", "Our DFT code, r²SCAN single point with band energies (36 atoms, 5×5×5 k-mesh, bands at 58 k-points): 22 s on 16 vCPUs (AMD EPYC).", "Together these used 1.8 vCPU-hours."]}}